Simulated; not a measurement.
{"formula": "SrTiO3", "space_group": "Pm-3m", "property": "pair of antisites", "of": {"defect": "Sr and Ti on each other's sites", "charge": 0}, "method": {"name": "r²SCAN supercell, relaxed in a fixed cell", "program": "dft", "known_error": "It wasn't checked against measurement; in seven tests a larger cell changed it by up to 0.34 eV, and may change it by more where the two atoms aren't neighbours or leave their sites."}, "notes": ["Two nearby atoms of unlike elements, from among Sr and Ti, were exchanged in a supercell of 80 atoms that repeats every 11.1 Å, and all atoms were relaxed in the fixed cell.", "Only the neutral defect was calculated, though in a crystal with a gap a charged one may cost less.", "The remaining notes are on the crystal's structure and ground state.", "The gap in r²SCAN is typically 20 to 30% too narrow, by our tests."], "caution": "Some of these results are doubtful; see the notes after them.", "values": {"energy_to_exchange_two_nearby_atoms_eV": 8.53}, "structure": {"cell": {"a": 3.907}, "sites": [["Sr", "1a", 0, 0, 0], ["Ti", "1b", 0.5, 0.5, 0.5], ["O", "3c", 0, 0.5, 0.5]], "relaxed_in": "r²SCAN", "starting_structure": "a measured one from the Crystallography Open Database"}, "ground_state": {"method": "r²SCAN", "program": "dft", "energy_above_hull_meV_per_atom": 0, "magnetic_order": "none"}, "notes_on_the_results": {"notes": ["The pair is Sr–Ti (3.38 Å), whose exchange takes 8.53 eV.", "The mean distance to the atoms that were nearest to each site goes from 2.76 to 2.79 Å with Ti on Sr's site and from 1.95 to 2.25 Å with Sr on Ti's site. The distances that shorten by 0.4 Å or more, to under 3.6 Å, are 3 O–Ti from 2.76 to 1.79 Å and 1 Sr–Ti from 3.38 to 2.88 Å. One Ti atom moves by 0.7 Å.", "The crystal's gap in r²SCAN is 2.26 eV, and the swap leaves no level deep in it, and no free electrons or holes.", "A learned potential (PET-OMat) gave DFT its first guess. It finds the crystal itself ready to distort, which may be its own error, so it didn't look for other minima, and one may be lower."]}, "run_times": {"this_property": ["The learned potential PET-OMat, relaxations of a supercell with an antisite pair (80 atoms, 1 defect position): 44 s on 16 vCPUs (AMD EPYC).", "r²SCAN relaxation in a fixed cell, 2 runs (80 atoms, 2×2×2 k-mesh): 88 s (5 steps) and 3.9 min (8 steps) on 16 vCPUs (Intel Xeon).", "r²SCAN single point, 4 runs (80 atoms): from 29 s (16 k-points) to 1.7 min (2×2×2 k-mesh, spin-polarised) on 16 vCPUs, summing to 4.2 min.", "r²SCAN single point, 2 runs (5 atoms): 1 s (128 k-points) and 2 s (256 k-points) on 4 vCPUs (AMD EPYC).", "Together these used 2.8 vCPU-hours.", "Its runs, timed or not, include those on the perfect crystal."]}}